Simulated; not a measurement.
{"formula": "FePuF6", "space_group": "P-1", "property": "electric field gradients and quadrupole couplings", "method": {"name": "r²SCAN+U (U = 2.5 eV on Fe and 1 eV on Pu)", "program": "dft", "known_error": "In our tests on 74 crystals, none a known magnet or with a U, 83 quadrupole couplings lay typically 10% from the measured ones, but small ones can be far off, and in four salts with nearly degenerate d orbitals Fe's Mössbauer splittings were mostly 1.6 to 3 times too large."}, "notes": ["The gradients are for atoms at rest. Vzz is the tensor's principal value of largest size. A site's number counts its element's sites in the structure's order.", "Spin–orbit coupling is left out, which can move the gradients at and beside Pu. In our tests it moved some heavy elements' by next to nothing, and Bi's in Bi₂Se₃ by over half.", "The gradients are those of the magnetic state, whose order, uneven filling of the orbitals or slight distortion can give a site a gradient or an asymmetry that the structure's symmetry forbids. Where it makes a site's atoms differ, the largest is given.", "The remaining notes are on the crystal's structure and ground state.", "The ground state's two gaps alone don't show whether spin–orbit coupling has inverted the bands.", "In our tests on five chlorides and bromides, the gap in r²SCAN with a U was up to 1.5 eV too narrow. We have tested no fluoride, whose gap may be several eV too narrow.", "With spin–orbit coupling a gap in r²SCAN+U is usually too narrow, unless the bands are inverted, so it needn't be nearer the real one than the gap without.", "r²SCAN+U can choose the wrong magnetic order, or give one to a crystal that really has none."], "caution": "Some of these results are doubtful; see the notes after them.", "structure": {"cell": {"a": 4.383, "b": 5.259, "c": 5.403, "alpha": 73.51, "beta": 68.8, "gamma": 80.78}, "sites": [["Fe", "1a", 0, 0, 0], ["Pu", "1h", 0.5, 0.5, 0.5], ["F", "2i", 0.0463, 0.7232, 0.3293], ["F", "2i", 0.3097, 0.8196, 0.7366], ["F", "2i", 0.3186, 0.2376, 0.9487]], "relaxed_in": "r²SCAN+U (U = 2.5 eV on Fe and 1 eV on Pu)", "starting_structure": "a calculated one from the Alexandria database"}, "values": {"sites": {"Fe": {"Vzz_1e21_V_per_m2": 5.42, "asymmetry": 0.55}, "Pu": {"Vzz_1e21_V_per_m2": null}, "F1": {"Vzz_1e21_V_per_m2": 5.28, "asymmetry": 0.96, "Vzz_axis": "towards a neighbouring Fe"}, "F2": {"Vzz_1e21_V_per_m2": 8.52, "asymmetry": 0.12, "Vzz_axis": "towards a neighbouring Fe"}, "F3": {"Vzz_1e21_V_per_m2": 6.22, "asymmetry": 0.57, "Vzz_axis": "at 18° to its shortest bond (to Fe)"}}}, "ground_state": {"method": "r²SCAN+U", "program": "dft", "energy_above_hull_meV_per_atom": 81, "magnetic_order": "ferrimagnetic"}, "notes_on_the_results": {"notes": ["In 10²¹ V/m², Vzz comes out as +36.0 (asymmetry 0.37) at Pu. That isn't given as a value, since the f shell may be partly filled, and this calculation can't be relied on for which of its orbitals are filled.", "By Löwdin's projections, F1's p orbital along the axis of Vzz holds 1.84 electrons, and the two across it 1.90 each on average; F2's p orbital along the axis of Vzz holds 1.81 electrons, and the two across it 1.91 each on average; F3's p orbital along the axis of Vzz holds 1.83 electrons, and the two across it 1.90 each on average. These counts move charge from anions to cations, so they compare only between sites with like neighbours, and to about 0.03 electron. In our tests an imbalance of under 0.2 electron followed the gradient poorly.", "Where the asymmetry is near 1, Vzz's sign and axis say little.", "The remaining notes are on the crystal's structure and ground state.", "The crystal's relaxation moved far from the starting structure.", "The crystal's relaxation began in space group C2/m with 8 atoms in the primitive cell, and didn't keep that symmetry.", "The ground state's moments on plutonium are the spins alone, without the orbital moments that spin–orbit coupling brings. The real moments on plutonium, and their order, may be quite different, or they may vanish.", "The electrons with a U may settle in several states, and this is the lowest that a search found in this cell. An order of f orbitals can distort a crystal far more here than it really does."]}, "run_times": {"this_property": ["r²SCAN+U single point with electric field gradients (8 atoms, 384 k-points, spin-polarised): 39 s on 16 vCPUs (Intel Xeon).", "r²SCAN+U single point (8 atoms, 384 k-points, spin-polarised): 37 s on 16 vCPUs (Intel Xeon).", "Together these used 20 vCPU-minutes."]}}